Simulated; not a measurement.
{"formula": "Sr2AgIn4Ga3", "space_group": "P-4m2", "property": "plasma frequency and Fermi velocity", "method": {"name": "r²SCAN", "program": "The DFT code and BoltzTraP2 26.3.1", "known_error": "In our tests on 28 metals, its plasma frequencies missed the measured ones by 13% in the median and were mostly too high, most of all in the magnets Fe and FeSn, at 1.7 and 2.6 times the measured."}, "notes": ["BoltzTraP2 interpolated the bands from 9686 irreducible k-points. The sums over the Fermi surface are at 300 K, without spin–orbit coupling. The plasma frequency is Drude's, unscreened. All electrons are taken to have one mean free path λ, which isn't calculated. Correlations that make electrons heavier are left out."], "structure": {"cell": {"a": 4.619, "c": 11.649}, "sites": [["Sr", "2g", 0, 0.5, 0.2471], ["Ag", "1a", 0, 0, 0], ["In", "1c", 0.5, 0.5, 0.5], ["In", "1d", 0, 0, 0.5], ["In", "2g", 0, 0.5, 0.8684], ["Ga", "1b", 0.5, 0.5, 0], ["Ga", "2g", 0, 0.5, 0.6399]], "relaxed_in": "r²SCAN", "starting_structure": "a calculated one from the Alexandria database"}, "values": {"plasma_frequency_eV": 4.21, "rms_fermi_velocity_1e5_m_per_s": 7.62, "resistivity_times_mean_free_path_1e-16_ohm_m2": 22.6, "lowest_plasma_frequency_eV": 2.4, "highest_plasma_frequency_eV": 4.87, "resistivity_times_mean_free_path_along_best_axis_1e-16_ohm_m2": 17.4, "resistivity_times_mean_free_path_along_worst_axis_1e-16_ohm_m2": 55.3}, "ground_state": {"method": "r²SCAN", "program": "dft", "energy_above_hull_meV_per_atom": 34, "magnetic_order": "none"}, "notes_on_the_results": {"notes": ["The plasma frequency is 4.87 eV in the ab plane and 2.40 along c, with a root mean square of 4.21. On their own k-mesh, these sums have 0.29 states per eV and atom at the Fermi level.", "The resistivity times λ is 17.4 × 10⁻¹⁶ Ω m² in the ab plane and 55.3 along c, with a harmonic mean of 22.6."]}, "run_times": {"this_property": ["r²SCAN single point with band energies (10 atoms, 196 k-points, bands at 40 k-points): 30 s on 4 vCPUs (AMD EPYC).", "r²SCAN single point with band energies, 17 runs (10 atoms, 196 k-points): from 13 s (bands at 92 k-points) to 93 s (bands at 1,937 k-points) on 16 vCPUs (AMD EPYC), summing to 16 min.", "BoltzTraP2, band interpolation and Boltzmann transport, 5 runs (10 atoms): from 4 s (3 bands, 40 irreducible k-points) to 15 s (4 bands, 1,350 irreducible k-points) on 4 vCPUs (AMD EPYC), summing to 38 s.", "BoltzTraP2, band interpolation and Boltzmann transport, 2 runs (10 atoms, 4 bands): 63 s (3,696 irreducible k-points) and 8.9 min (9,686 irreducible k-points) on 32 vCPUs (AMD EPYC).", "Together these used 9.6 vCPU-hours."]}}